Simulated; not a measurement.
{"formula": "KFe2Se3", "space_group": "Cmcm", "property": "magnetic ground state among collinear orders", "method": {"name": "r²SCAN", "program": "dft", "known_error": "On insulators without a U in our tests, it told rightly whether a magnet has a net moment or is an antiferromagnet in 124 of 135, missed measured ordered moments by 0.4 μB on average, and gave an order to 9 of 22 that really have none. Its competing phases and elements may have used one too. Put on one zero, their energies agreed within 0.13 meV per atom in nine of ten, but about one magnetic run in fifty ended in another state."}, "notes": ["The moments are spins alone, and a site's is that within a sphere whose radius is about 0.4 of its atom's shortest bond."], "caution": "Some of these results are doubtful; see the notes after them.", "structure": {"cell": {"a": 9.346, "b": 11.753, "c": 5.694}, "sites": [["K", "4c", 0, 0.1664, 0.25], ["Fe", "8e", 0.355, 0, 0], ["Se", "4c", 0, 0.6227, 0.25], ["Se", "8g", 0.2185, 0.8849, 0.25]], "relaxed_in": "r²SCAN", "starting_structure": "a calculated one from the Materials Project"}, "values": {"magnetic_order": "antiferromagnetic", "kind_of_order_is_decided_in_this_method": true, "net_moment_μB_per_formula_unit": 0.0, "site_moments_μB": {"Fe": [3.19, -3.19]}, "list_of_orders": [{"order": "the ground state's order (spins opposed in none of the Fe–Fe pairs at 2.71 Å, all at 2.85 Å and half at 6.20 Å)", "energy_meV_per_magnetic_atom": -504}, {"order": "spins opposed in none of the Fe–Fe pairs at 2.71 Å, all at 2.85 Å and none at 6.20 Å", "energy_meV_per_magnetic_atom": -498}, {"order": "spins opposed in all of the Fe–Fe pairs at 2.71 Å, all at 2.85 Å and all at 6.20 Å", "energy_meV_per_magnetic_atom": -305}, {"order": "spins opposed in all of the Fe–Fe pairs at 2.71 Å, none at 2.85 Å and all at 6.20 Å", "energy_meV_per_magnetic_atom": -124}, {"order": "parallel spins", "energy_meV_per_magnetic_atom": 0}]}, "measured": ["The measured magnetic order is antiferromagnetic, in a stripe pattern, at 5 K, by neutron diffraction, on a polycrystal (Caron et al., arXiv:1202.3676, 2012).", "The measured ordered moment of its Fe atoms is 2.1 ± 0.1 μB, at 5 K, by neutron diffraction, on a polycrystal (Caron et al., arXiv:1202.3676, 2012).", "A real order can be non-collinear, or repeat over a longer distance than any of the few arrangements that are calculated.", "An ordered moment that is measured by neutrons includes the orbital part, and in an antiferromagnet is lowered by zero-point fluctuations of the spins, while a calculated one is the spin within a sphere."], "ground_state": {"method": "r²SCAN", "program": "dft", "energy_above_hull_meV_per_atom": 0}, "notes_on_the_results": {"notes": ["By their coarse meshes of k-points, the list's energies can be several meV off.", "Spins are parallel out to 2.71 Å, and opposed in all of the Fe–Fe pairs at 2.85 Å and in all at 3.93 Å.", "This is the lowest state found from 27 collinear starts. The list's distances and energies, per Fe, are from rougher runs with fewer k-points, on one structure close to the final one. With the two compared states relaxed and with the full k-points, this state lies 467 meV per Fe below parallel spins. The list leaves out further states, from −121 up. In the list, the states at −305, −124 and 0 are metals.", "Without a U, the gap in r²SCAN of a compound with moments on an open d shell can be several times too narrow."]}}